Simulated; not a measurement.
{"formula": "SO3", "space_group": "P2_1/c", "property": "band gap's change with temperature", "method": {"name": "the non-adiabatic theory of Allen, Heine and Cardona, with r²SCAN's electrons and harmonic phonons from displaced atoms in a supercell", "program": "VASP 6.6.1, with our DFT code for the Born charges and the electronic permittivity; UPET 0.3.1 for the learned potentials; phonopy 4.13.0 to test the phonons; and our own scripts for the force constants, the longest polar waves and Fröhlich's estimate", "known_error": "In our tests on tetrahedral group IV, III–V and II–VI semiconductors, 12 slopes near 300 K were typically 12% off measurement, mostly too gentle, and 15 zero-point shifts 40% off (most against the values in Miglio et al., arXiv:2011.12765), mostly too large in size, but other crystals may err far more: in LiH the method missed nearly all of the gap's measured fall from 0 to 300 K."}, "notes": ["The phonons were calculated in one supercell, of 64 atoms and with one wave vector for its electrons, and interpolated to a mesh of 12×18×8, with a correction for longer polar waves.", "A broadening of the levels by 20 meV leaves the polar phonons' part of the slope unsure by about 20%, and usually too steep.", "Each shift, and each change of the cell, is from the static crystal, whose atoms are at rest. A band edge's shift is positive upward in energy. The edges' wave vectors are the ground state's, and a real or warm crystal may order its valleys otherwise. Excitons, spin–orbit coupling and the phonons' anharmonicity are left out.", "The vibrations are calculated without rVV10, in the cell that was relaxed with it.", "Fröhlich's binding, αħω, is what the field of the polar phonons alone would give a carrier at its band edge, and is only for comparison. Its mass is the square of the mean of √m over directions and over the edge's bands, a polar phonon's energy from the edge.", "A band edge's k is in the reciprocal vectors of the cell that is given.", "The remaining notes are on the crystal's structure and ground state.", "The gap in r²SCAN+rVV10 is typically 20 to 30% too narrow, by our tests."], "caution": "Some of these results are doubtful; see the notes after them.", "structure": {"cell": {"a": 6.062, "b": 4.03, "c": 8.85, "beta": 109.95}, "sites": [["S", "4e", 0.1807, 0.024, 0.295], ["O", "4e", 0.0029, 0.2268, 0.6645], ["O", "4e", 0.2868, 0.1961, 0.4403], ["O", "4e", 0.2977, 0.6472, 0.7059]], "relaxed_in": "r²SCAN+rVV10", "starting_structure": "a measured one from the Crystallography Open Database"}, "values": {"slope_at_300_K_meV_per_K": null, "zero_point_shift_meV": null, "shift_at_300_K_meV": null}, "ground_state": {"method": "r²SCAN+rVV10", "program": "our DFT code", "energy_above_hull_meV_per_atom": 0, "band_gap_eV": 6.12, "magnetic_order": "none"}, "notes_on_the_results": {"notes": ["No value is given.", "In r²SCAN a phonon branch is imaginary or nearly so between the wave vectors that were calculated.", "Either the crystal is close to a distortion or the interpolation fails, and harmonic averages can't be trusted.", "The run's numbers follow all the same, and may be far off.", "Relaxed again for the vibrations, in the same cell, the atoms move by up to 0.01 Å.", "At a fixed lattice, zero-point motion moves the valence edge (at the zone-boundary point k = (0.5, 0, 0)) by +513 meV and the conduction edge (at Γ) by −537, and so the gap by −1051.", "At 300 K these are +682, −851 and −1533 meV.", "For comparison, the long-range field of polar phonons alone would bind a hole by 426 meV (α = 5.3, with ⟨√m⟩² = 4.5 electron masses), and an electron by 178 meV (α = 2.2, with ⟨√m⟩² = 0.82 electron masses).", "That is Fröhlich's αħω, with ε∞ = 2.5, ε₀ = 5.2 and a mean polar phonon of 80 meV.", "The phonons' mean energy is 67 meV.", "The atoms' root mean square displacements along one axis at 0 and 300 K are, in pm: O 7.0 and 21.2; S 5.2 and 18.9.", "The crystal distorts, or has imaginary modes at rest or under a slight strain, in the learned potential PET-OMAD, which relaxes the structure in place of DFT.", "The thermal expansion is left out, since in the learned potential PET-MAD, which relaxes the structure in place of DFT, the crystal's phonons, averaged over its pulls and pushes, have an imaginary mode of 68i cm⁻¹.", "It may be unstable, or turn so under a slight strain, but a potential can also invent such a mode.", "Without the expansion there are no totals.", "At a fixed lattice, the gap changes by −2.426 meV/K near 300 K.", "None of these shifts is settled.", "Halving that mesh moves the shifts at 0 and 300 K by 8 and 70 meV, and the slope by 0.26 meV/K.", "Some phonons come out imaginary or next to zero from the interpolation, and the imaginary ones are left out.", "O and S move so far that anharmonicity, which is left out, probably matters at 300 K.", "In VASP's runs for the vibrations, the gap between the wave vectors of the ground state's edges is 6.17 eV before any shift.", "The learned potential has no dispersion forces, which layers, chains and molecules need, and that may be why its expansion fails.", "The modes that slide, turn and bend the chains are therefore rough, and so is the slope, which they feed.", "The remaining notes are on the crystal's structure and ground state.", "Its volume ends 8% smaller than in the measured structure from which it began. The calculation leaves out thermal and zero-point expansion."]}, "run_times": {"this_property": ["Our DFT code, r²SCAN single point (16 atoms, 50 k-points): 6 s on 4 vCPUs (AMD EPYC).", "Our DFT code, r²SCAN DFPT permittivity and Born charges with their ground state (16 atoms, 50 k-points): 77 s on 16 vCPUs (AMD EPYC).", "The learned potential PET-OMAD, relaxation (16 atoms): 11 s on 16 vCPUs (Intel Xeon).", "The learned potential PET-MAD, relaxation, and quasi-harmonic phonons in supercells (16-atom unit cell): 2.2 min on 16 vCPUs (AMD EPYC)."]}}